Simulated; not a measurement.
{"formula": "Ag5Cr2F12", "space_group": "C2/m", "property": "lattice thermal conductivity", "of": {"temperature_K": 600}, "method": {"name": "the phonons' Boltzmann equation with three-phonon, four-phonon and isotope scattering but none by spins, and wave-like tunnelling between branches, on forces from r²SCAN+U", "program": "The DFT code, phono3py 4.13 and FourPhonon 1.3, with our own scripts for the force constants", "known_error": "In our tests near 300 K, some in PBEsol, crystals that were too anharmonic for this method or had imaginary modes came out at 0.3 to 4 times the measured value."}, "notes": ["The crystal is taken as perfectly ordered, and any mixing of its elements on one kind of site, as in a solid solution, would usually lower the conductivity, and greatly if their masses differ widely.", "An element's sites are numbered in the order in which the structure lists them.", "Wavevectors q are in the reciprocal axes of the conventional cell.", "The remaining notes are on the crystal's structure and ground state.", "r²SCAN+U can choose the wrong magnetic order, or give one to a crystal that really has none."], "caution": "Some of these results are doubtful; see the notes after them.", "values": {"conductivity_W_per_m_K": null}, "structure": {"cell": {"a": 12.905, "b": 6.003, "c": 7.413, "beta": 108.7}, "sites": [["Ag", "2a", 0, 0, 0], ["Ag", "4i", 0.3014, 0, 0.6885], ["Ag", "4i", 0.2879, 0, 0.1035], ["Cr", "4h", 0, 0.2507, 0.5], ["F", "4i", -0.005, 0, 0.3326], ["F", "4i", 0.5047, 0, 0.6722], ["F", "8j", 0.131, 0.2361, 0.0569], ["F", "8j", 0.153, 0.2606, 0.5739]], "relaxed_in": "r²SCAN+U (U = 1 eV on Cr)", "starting_structure": "a calculated one from the Alexandria database"}, "ground_state": {"method": "r²SCAN+U", "program": "dft", "energy_above_hull_meV_per_atom": 51, "magnetic_order": "antiferromagnetic"}, "notes_on_the_results": {"notes": ["The conductivity isn't settled, since in displacements as large as thermal motion's at 600 K the cubic forces are 32.3% of the harmonic ones, and we trust force constants of the lattice at rest only up to 30%. The fitted force constants give no imaginary phonon.", "Its phonons' widths are on average 26.9% of their frequencies, counting none as over 100%, where we trust this perturbation theory only up to 8%. Without four-phonon scattering, whose calculated rates are unsure once they are so high, the mean width would be 15.6%. The solution itself came to 0.73 W/(m K), as a mean over directions. That and the figures below may be far off, and count as no values. In our tests, crystals that were too anharmonic mostly came out at 0.4 to 0.9 times their measured conductivities, but CuI at 4 times. The force constants were fitted to the forces in 36 randomly displaced supercells, with Born charges found by perturbation theory with PBEsol+U, on the crystal as relaxed in that, with a U of 5 eV on Ag and 2.8 eV on Cr.", "By direction, the solution came to 0.69 W/(m K) along a, 1.12 along b and 0.36 along c, and its principal values are 0.36, 0.72 and 1.12. The lowest lies 3° from c.", "The forces are those of the antiferromagnetic state that was calculated, at 0 K. Its spins then have less symmetry than the crystal, so the fit averages the force constants over their domains, and misses the harmonic forces by 1.2%. Heat that the spins carry is left out, and so is their scattering of phonons. That scattering would lower the lattice's part, above all where the spins are disordered. In our test at 300 K, MnF₂, MnO and MnTe, and NiO and Fe₂O₃ with a U, came out at 0.7 to 1.4 times their measured conductivities, but Cr₂O₃ at 3.4 times.", "The heat capacity is 2.79 MJ/(m³ K). In displacements as large as classical thermal motion's, the cubic forces are 32% of the harmonic ones. The strongest bonds set that figure, which says little of a loosely held atom. Over all the modes, most of which carry little heat, the phonons' widths are on average 26.9% of their frequencies, and would be 15.6% without four-phonon scattering. Four-phonon collisions make 37% of the scattering of those that carry the heat.", "Half of the heat is carried by phonons below 104 cm⁻¹, and nine tenths below 490, in a spectrum that reaches 619. Half is carried by free paths of over 0.81 nm, in modes that hold 3.2% of the heat capacity. Half is carried by phonons that are faster than 2.0 km/s, and half by those that live longer than 0.31 ps. These medians follow whichever modes still carry the heat, so more scattering can raise them. Those figures are of the mean over directions. In the worst one, half of the heat is carried by modes that hold 0.22% of the heat capacity, and the carriers' velocities have a median component that way of 1.4 km/s, and their lifetimes a median of 1.5 ps. In the best, those are 3.1%, 2.5 km/s and 0.27 ps.", "By frequency, in steps of 100 cm⁻¹ from zero, the shares of the heat are 49, 9, 7, 11, 14 and 9%, with 1% above 600. By branch, counted from the lowest at each wavevector, the first 6 carry 12, 19, 6, 3, 2 and 1%, and the other 51 together 57%.", "These are the 8 modes with the largest shares of the heat on this mesh of 378 wavevectors, each with its number of equivalent wavevectors, its frequency, speed and lifetime, and their joint share: branch 2 at q = (0, 0, 1/7), ×2, 9 cm⁻¹, 2.8 km/s, 19 ps, 6.9%; branch 3 at q = (0, 0, 1/7), ×2, 21 cm⁻¹, 3.1 km/s, 4.1 ps, 1.9%; branch 2 at q = (0, 1/9, 1/7), ×4, 17 cm⁻¹, 1.8 km/s, 5.3 ps, 1.5%; branch 3 at q = (0, 1/9, 0), ×2, 27 cm⁻¹, 3.6 km/s, 2.3 ps, 1.2%; branch 3 at q = (0, 1/9, 1/7), ×4, 32 cm⁻¹, 3.0 km/s, 1.5 ps, 1.1%; branch 1 at q = (0, 1/9, 1/7), ×4, 13 cm⁻¹, 1.8 km/s, 4.3 ps, 1.1%; branch 2 at q = (1/3, 0, −1/7), ×2, 16 cm⁻¹, 1.8 km/s, 5.2 ps, 1.1%; branch 2 at q = (0, 0, 2/7), ×2, 18 cm⁻¹, 2.4 km/s, 4.2 ps, 0.9%. The modes nearest Γ also stand for the longer waves that the mesh misses, so their shares, and those of the lowest frequencies, depend on the mesh. The four-phonon rates are sampled at random, so the lifetime and share of a mode that is scattered mostly that way can be far off.", "It would be 27% higher without four-phonon scattering, the same with one isotope of each element, and the same by relaxation times, which treat every collision as resisting the flow. Tunnelling between modes gives 62% of it, or 0.45 W/(m K), which is left out of the shares of the heat above. Our own correction for the longest sound waves, which phono3py's mesh samples poorly, gives 3% of the conductivity. In grains of 100 nm, whose walls scatter every phonon, it is 0.72 W/(m K), or 99% as much. That includes 0.45 W/(m K) of tunnelling, which was calculated again with the walls' scattering added to the modes' widths. Of the heat in those grains, tunnelling aside, half is carried below 125 cm⁻¹ and nine tenths below 500, and the lowest three branches carry 34%. With tunnelling, the conductivity within such a grain is 0.67 W/(m K) along a, 1.11 along b and 0.35 along c. Tunnelling isn't calculated again for the mean values without four-phonon scattering and with one isotope of each element, but is held at 0.45 W/(m K).", "By the fitted force constants, the lowest optical mode at Γ is 40 cm⁻¹, with 67% of its kinetic energy on Ag (34% on Ag3 and 17% on Ag1), 23% on F and 10% on Cr; and the lowest mode of the waves that double the cell, at the zone-boundary point q = (1, 0, 0), is 21 cm⁻¹, moving the atoms mostly along c, with 66% of its kinetic energy on Ag (28% on Ag2 and 26% on Ag3), 22% on F and 13% on Cr. Under 40 cm⁻¹ the fit can be off by tens of cm⁻¹, and can hide a weak instability. A mode can be low because its atoms are heavy, so these shares needn't show which atom is held most loosely.", "At 600 K its phonons are strongly damped. Heat then also shifts their frequencies, which is left out, and can change the value by a third or more.", "A separate calculation of its harmonic spectrum, by frozen waves, found no imaginary mode at its own wavevectors.", "The remaining notes are on the crystal's structure and ground state.", "The crystal has moments on Ag, which has no U, and in our tests on such compounds the gap in r²SCAN+U was typically a third of HSE06's."]}, "run_times": {"this_property": ["Drawing of randomly displaced supercells: 2 s on 4 vCPUs (Intel Xeon).", "r²SCAN+U single point, 42 runs (spin-polarised): from 44 s (114 atoms, 4 k-points) to 6.9 min (190 atoms, 6 k-points) on 16 vCPUs (AMD EPYC), summing to 1.7 h.", "PBEsol+U single point, 3 runs (38 atoms, spin-polarised): from 12 s (18 k-points) to 32 s (80 k-points) on 16 vCPUs (AMD EPYC), summing to 56 s.", "PBEsol+U search for the lowest filling of the orbitals (38 atoms, 4 k-points, spin-polarised, light settings): 58 s on 4 vCPUs (AMD EPYC).", "PBEsol+U relaxation (38 atoms, 18 k-points, spin-polarised, 7 steps): 30 s on 16 vCPUs (AMD EPYC).", "PBEsol+U single point with band energies, 2 runs (38 atoms, 80 k-points, spin-polarised): 99 s (bands at 104 k-points) and 1.8 min (bands at 76 k-points) on 16 vCPUs (AMD EPYC).", "PBEsol+U DFPT permittivity and Born charges with their ground state (38 atoms, 48 k-points, further k-points of its own for the field's response, spin-polarised): 4.9 min on 16 vCPUs (AMD EPYC).", "phono3py and FourPhonon, phonon Boltzmann transport with three-phonon scattering and randomly sampled four-phonon processes, after a fit of force constants to given forces (19 atoms, 378 three-phonon q-points): 7.0 min on 16 vCPUs (AMD EPYC).", "Together these used 33 vCPU-hours."]}}